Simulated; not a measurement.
{"material": "amorphous SiO₂/largely crystalline HfO₂ with an oxide layer of 75% Ga and 25% Be", "family": "dipole layers between amorphous silica and largely crystalline hafnia", "design": {"dopant": "Be", "codopant": "Ga", "share": 75}, "added_cations_1e14_per_cm2": {"Be": 1.81, "Ga": 5.44}, "method": "Learned potentials made this structure. NEP89 quenched the two films, and PET-MAD relaxed them, and then, with every mass set to 25 u, melted the middle of the stack at 5000 K, held it at 3200 K for 4.5 ps, cooled it to 1400 K in 9 ps and then to 100 K, and relaxed it. r²SCAN at 500 eV (PAW, Γ point, dipole correction) then relaxed it for up to 12 steps, towards 0.12 eV/Å. Atoms tagged 0 stayed where the potentials put them, and those tagged 2 moved as one body. The undoped stacks' and crystalline oxides' values were calculated beforehand in the DFT code, with the same PAW files. A threshold shift is the vacuum step of a blank, which is the same stack with a layer of HfO₂, less this stack's.", "check_against_measurements": "This method missed its check: for six elements, differences between mean shifts were 0.32 V off, where 0.25 was allowed and predicting no change gives 0.44. That supports a large change's direction, and not its size. The other quantities are unchecked. No measured shift was compared for Be. No measured shift was compared for Ga.", "limits": "There is no silicon channel, gate metal or fixed charge, and the layer was put at the interface by hand. The potentials have no explicit long-range electrostatics. PET-MAD's energies favour large dipoles more than r²SCAN's do, so it probably exaggerates differences between layers. The slab's free faces can set its gap. The melt's height is fixed by an assumed volume for each oxide, which the added thickness mostly repeats.", "note": "This is one small glass. Its step scatters from glass to glass by 0.6 to 1.2 V, depending on the layer, so only the mean of many is a prediction. A state's shares are as the DFT code divides it among the atoms, and another division would give other shares.", "zero_of_the_shifts": "The blank only adds HfO₂ to HfO₂, which should shift nothing, yet its vacuum step lies 0.26 ± 0.05 V from that of the stack with no layer, for an unknown cause. So the zero of these shifts is unsure by about that much, and those from the blank were mostly more negative than the measured ones.", "threshold_shift_of_all_cells_V": {"mean": 0.163, "standard_error": 0.08, "cells": 128, "mean_from_the_stack_with_no_layer": 0.428}, "r2SCAN": {"vacuum_step_hafnia_less_silica_eV": -2.068, "slab_gap_eV": 3.962, "highest_filled_state_shares": {"O": 0.94, "Si": 0.01, "Hf": 0.03, "Be": 0.01, "Ga": 0.0}, "lowest_empty_state_shares": {"O": 0.38, "Si": 0.0, "Hf": 0.61, "Be": 0.0, "Ga": 0.01}, "threshold_shift_V": 0.173, "largest_force_left_eV_per_angstrom": 0.075, "dopants": {"Be": {"effective_coordination_number": 3.29, "oxygen_bond_angstrom": 1.597, "share_of_its_oxygens_on_Si": 0.4, "share_of_its_oxygens_on_Hf": 0.4}, "Ga": {"effective_coordination_number": 4.22, "oxygen_bond_angstrom": 1.893, "share_of_its_oxygens_on_Si": 0.36, "share_of_its_oxygens_on_Hf": 0.55}}, "Si_O_Si_bridges": 40, "oxygens_on_one_Si": 16, "O_O_bonds": 0}, "structure_from_the_learned_potentials": {"cell_angstrom": [10.5, 10.5, 29.0], "elements": "O O O O Si Si O Si Si Si Si O O Si O O O O Si O O O Si O O O Si Si O Si Si Si Si O O O O Si O O O Si O Si O O O O Si O O O O O O Si Si O Si O O O O O Si O O O O Si O O Hf O O O O O O O O O O O O O O Hf O Hf O Hf O O Hf O O O O O Hf Hf O Hf O O O O O Hf O Hf Hf Hf O Hf O Hf O Hf O O O O O O Hf Hf Hf O Hf O O O Hf Hf Hf O O O O Hf Hf O O O Be Ga O Be O Ga Ga O O O O O O Ga O Ga Ga", "tags": "1110011010111111010010010010010001010111011110111000001101001110101001011121111211222112221122121211212122222221122212121212111222121121211211121111111111111111111", "positions_angstrom": [[1.686, 3.231, 10.832], [5.116, 7.41, 18.62], [8.916, 8.853, 15.695], [1.158, 9.436, 7.573], [10.282, 9.322, 8.379], [6.304, 7.116, 12.825], [3.901, 8.525, 16.059], [3.871, 9.848, 6.887], [1.09, 2.275, 12.028], [7.702, 5.45, 6.838], [3.817, 0.212, 9.733], [3.9, 6.447, 11.14], [1.099, 5.952, 11.259], [5.041, 9.842, 12.286], [2.408, 7.046, 13.247], [10.288, 3.127, 12.411], [6.388, 6.367, 6.639], [1.594, 8.642, 11.464], [8.786, 3.986, 9.232], [4.925, 8.612, 6.717], [10.263, 4.556, 9.534], [4.45, 1.598, 9.208], [5.206, 7.167, 7.4], [5.559, 0.833, 12.61], [5.641, 7.363, 8.965], [8.546, 9.056, 5.799], [3.62, 5.994, 12.697], [4.771, 2.083, 7.695], [7.656, 3.997, 6.104], [1.218, 4.679, 10.2], [1.164, 9.407, 5.961], [3.706, 4.853, 8.295], [9.131, 0.048, 6.202], [4.925, 4.92, 9.405], [3.899, 6.18, 7.36], [8.168, 3.428, 10.56], [9.299, 10.493, 7.832], [8.706, 3.254, 12.08], [6.131, 8.714, 12.602], [4.904, 6.541, 13.522], [9.624, 7.906, 7.918], [1.107, 10.077, 10.928], [3.109, 4.563, 13.08], [6.788, 1.57, 13.353], [2.378, 0.439, 10.42], [0.422, 7.996, 5.553], [4.762, 9.854, 10.696], [6.431, 6.419, 11.328], [5.271, 6.314, 10.197], [3.931, 3.467, 7.464], [6.352, 2.299, 7.563], [4.395, 0.877, 6.652], [0.125, 0.099, 5.496], [2.744, 9.601, 5.702], [8.052, 1.82, 12.412], [8.719, 7.453, 16.568], [9.46, 7.758, 6.283], [10.308, 7.603, 13.076], [7.792, 2.586, 6.91], [8.871, 6.288, 6.063], [8.265, 4.596, 12.788], [0.505, 0.735, 11.888], [9.349, 1.127, 17.182], [8.246, 1.367, 5.92], [4.394, 10.07, 16.447], [8.867, 2.793, 8.121], [2.271, 2.062, 13.176], [2.251, 5.004, 8.994], [7.91, 5.144, 8.444], [1.096, 7.284, 12.189], [3.472, 9.816, 8.475], [10.439, 9.624, 9.923], [10.288, 2.956, 16.479], [8.903, 3.303, 15.201], [1.47, 9.515, 23.502], [7.418, 6.818, 13.888], [3.918, 0.32, 17.87], [0.28, 2.275, 19.265], [6.404, 2.247, 16.61], [6.712, 6.017, 23.504], [5.966, 9.824, 16.715], [5.406, 4.613, 18.242], [1.784, 7.765, 21.685], [9.527, 9.52, 23.452], [9.524, 6.024, 23.459], [0.678, 4.428, 17.618], [7.173, 0.89, 18.567], [5.565, 0.767, 23.073], [4.314, 4.274, 21.492], [8.156, 6.02, 21.982], [6.113, 4.97, 15.711], [5.106, 6.205, 16.984], [4.314, 0.767, 21.487], [7.04, 4.269, 21.689], [7.917, 4.973, 14.656], [7.039, 0.768, 21.688], [3.232, 5.839, 19.866], [4.27, 6.027, 23.45], [9.153, 6.143, 15.76], [2.978, 2.538, 19.779], [5.568, 4.269, 23.076], [9.24, 0.814, 19.257], [7.038, 7.769, 21.691], [6.928, 3.06, 18.402], [1.788, 0.767, 21.685], [9.567, 0.768, 21.498], [9.526, 2.518, 23.453], [6.713, 9.519, 23.504], [1.785, 4.271, 21.679], [2.902, 9.516, 21.968], [4.271, 9.52, 23.442], [1.965, 1.023, 18.845], [0.013, 8.061, 19.572], [0.322, 0.767, 23.08], [9.566, 4.271, 21.5], [5.564, 7.768, 23.077], [3.244, 9.665, 19.92], [0.322, 4.268, 23.08], [9.852, 7.58, 17.752], [0.32, 7.766, 23.083], [8.63, 9.22, 19.672], [1.469, 6.013, 23.503], [6.071, 9.4, 20.048], [1.469, 2.52, 23.496], [5.502, 2.54, 19.703], [0.317, 6.046, 19.557], [5.145, 0.492, 19.561], [2.905, 6.018, 21.971], [8.155, 9.519, 21.981], [4.272, 2.519, 23.441], [1.342, 6.325, 17.387], [6.713, 2.518, 23.5], [3.612, 3.254, 15.4], [8.692, 3.971, 17.844], [8.157, 2.518, 21.979], [7.034, 7.815, 19.301], [2.904, 2.52, 21.966], [8.366, 2.637, 19.917], [1.886, 7.851, 18.606], [9.567, 7.765, 21.498], [7.997, 6.18, 19.899], [9.963, 4.223, 19.372], [7.522, 0.486, 16.412], [4.314, 7.767, 21.489], [1.687, 1.742, 17.047], [7.246, 7.36, 17.265], [2.586, 3.536, 14.124], [3.536, 7.754, 19.52], [6.274, 3.018, 13.865], [2.368, 2.699, 16.066], [7.316, 0.606, 14.521], [10.42, 8.48, 14.669], [2.709, 0.435, 13.942], [3.212, 5.911, 16.836], [1.271, 3.343, 15.16], [3.905, 0.599, 15.313], [0.497, 10.134, 19.224], [3.664, 9.578, 13.112], [1.425, 9.667, 14.486], [5.377, 3.238, 15.406], [1.162, 7.401, 15.664], [2.636, 8.219, 14.773], [4.178, 4.117, 19.612]]}, "structure_after_r2SCAN": {"cell_angstrom": [10.5, 10.5, 29.0], "elements": "O O O O Si Si O Si Si Si Si O O Si O O O O Si O O O Si O O O Si Si O Si Si Si Si O O O O Si O O O Si O Si O O O O Si O O O O O O Si Si O Si O O O O O Si O O O O Si O O Hf O O O O O O O O O O O O O O Hf O Hf O Hf O O Hf O O O O O Hf Hf O Hf O O O O O Hf O Hf Hf Hf O Hf O Hf O Hf O O O O O O Hf Hf Hf O Hf O O O Hf Hf Hf O O O O Hf Hf O O O Be Ga O Be O Ga Ga O O O O O O Ga O Ga Ga", "tags": "1110011010111111010010010010010001010111011110111000001101001110101001011121111211222112221122121211212122222221122212121212111222121121211211121111111111111111111", "positions_angstrom": [[1.657, 3.31, 10.926], [5.074, 7.54, 18.861], [8.914, 8.909, 15.866], [1.158, 9.436, 7.573], [10.282, 9.322, 8.379], [6.266, 7.2, 12.871], [3.808, 8.609, 16.224], [3.871, 9.848, 6.887], [1.041, 2.344, 12.101], [7.702, 5.45, 6.838], [3.788, 0.226, 9.741], [3.876, 6.454, 11.193], [1.094, 6.025, 11.271], [4.975, 9.947, 12.407], [2.399, 7.11, 13.31], [10.225, 3.169, 12.491], [6.388, 6.367, 6.639], [1.524, 8.716, 11.577], [8.786, 3.986, 9.232], [4.925, 8.612, 6.717], [10.264, 4.57, 9.539], [4.45, 1.598, 9.208], [5.206, 7.167, 7.4], [5.495, 0.922, 12.815], [5.641, 7.363, 8.965], [8.546, 9.056, 5.799], [3.596, 6.039, 12.765], [4.771, 2.083, 7.695], [7.656, 3.997, 6.104], [1.211, 4.734, 10.219], [1.164, 9.407, 5.961], [3.706, 4.853, 8.295], [9.131, 0.048, 6.202], [4.903, 4.949, 9.434], [3.899, 6.18, 7.36], [8.182, 3.48, 10.594], [9.299, 10.493, 7.832], [8.651, 3.326, 12.138], [6.056, 8.8, 12.694], [4.892, 6.578, 13.57], [9.624, 7.906, 7.918], [1.069, 10.125, 10.948], [3.062, 4.628, 13.21], [6.731, 1.696, 13.508], [2.331, 0.457, 10.384], [0.422, 7.996, 5.553], [4.711, 9.97, 10.81], [6.396, 6.522, 11.364], [5.244, 6.35, 10.227], [3.931, 3.467, 7.464], [6.352, 2.299, 7.563], [4.395, 0.877, 6.652], [0.125, 0.099, 5.496], [2.744, 9.601, 5.702], [7.942, 1.925, 12.499], [8.681, 7.548, 16.778], [9.46, 7.758, 6.283], [10.298, 7.567, 13.196], [7.792, 2.586, 6.91], [8.871, 6.288, 6.063], [8.207, 4.645, 12.885], [0.481, 0.804, 11.894], [9.264, 1.269, 17.403], [8.246, 1.367, 5.92], [4.272, 10.164, 16.62], [8.867, 2.793, 8.121], [2.174, 2.125, 13.298], [2.251, 5.004, 8.994], [7.91, 5.144, 8.444], [1.073, 7.322, 12.262], [3.472, 9.816, 8.475], [10.436, 9.628, 9.927], [10.229, 3.085, 16.67], [8.843, 3.456, 15.406], [1.446, 9.621, 23.756], [7.392, 6.906, 13.933], [3.846, 0.388, 18.077], [0.218, 2.388, 19.493], [6.324, 2.388, 16.82], [6.688, 6.122, 23.759], [5.867, 9.979, 16.811], [5.383, 4.732, 18.501], [1.76, 7.87, 21.939], [9.503, 9.626, 23.706], [9.5, 6.13, 23.714], [0.595, 4.562, 17.827], [7.102, 0.99, 18.774], [5.54, 0.873, 23.327], [4.29, 4.38, 21.746], [8.132, 6.126, 22.237], [6.06, 5.112, 15.904], [5.086, 6.312, 17.237], [4.29, 0.873, 21.741], [7.016, 4.375, 21.943], [7.83, 5.077, 14.746], [7.015, 0.874, 21.943], [3.217, 5.941, 20.126], [4.246, 6.133, 23.704], [9.02, 6.233, 15.938], [2.935, 2.635, 20.025], [5.544, 4.374, 23.331], [9.184, 0.918, 19.469], [7.014, 7.875, 21.945], [6.876, 3.155, 18.634], [1.763, 0.873, 21.939], [9.542, 0.874, 21.753], [9.502, 2.624, 23.708], [6.689, 9.625, 23.759], [1.761, 4.377, 21.933], [2.878, 9.622, 22.223], [4.247, 9.625, 23.696], [1.898, 1.154, 19.059], [-0.037, 8.152, 19.786], [0.298, 0.872, 23.334], [9.542, 4.377, 21.754], [5.54, 7.874, 23.331], [3.216, 9.761, 20.172], [0.298, 4.373, 23.334], [9.837, 7.66, 17.949], [0.296, 7.871, 23.337], [8.588, 9.323, 19.91], [1.444, 6.119, 23.757], [6.033, 9.529, 20.313], [1.445, 2.626, 23.75], [5.445, 2.638, 19.94], [0.283, 6.149, 19.808], [5.072, 0.586, 19.788], [2.881, 6.124, 22.226], [8.13, 9.624, 22.235], [4.248, 2.625, 23.695], [1.322, 6.43, 17.593], [6.689, 2.624, 23.755], [3.557, 3.352, 15.552], [8.615, 4.092, 18.09], [8.132, 2.624, 22.233], [6.986, 7.935, 19.569], [2.879, 2.626, 22.221], [8.305, 2.732, 20.162], [1.845, 7.946, 18.837], [9.543, 7.871, 21.753], [7.969, 6.295, 20.148], [9.901, 4.346, 19.597], [7.431, 0.642, 16.593], [4.29, 7.873, 21.743], [1.636, 1.887, 17.279], [7.225, 7.522, 17.524], [2.53, 3.617, 14.266], [3.487, 7.854, 19.756], [6.235, 3.15, 14.051], [2.318, 2.77, 16.224], [7.308, 0.783, 14.699], [10.362, 8.451, 14.79], [2.591, 0.487, 14.065], [3.202, 6.002, 17.112], [1.208, 3.41, 15.33], [3.692, 0.681, 15.516], [0.44, 10.25, 19.43], [3.604, 9.672, 13.242], [1.335, 9.682, 14.595], [5.323, 3.385, 15.59], [1.142, 7.407, 15.805], [2.582, 8.274, 14.889], [4.15, 4.212, 19.861]]}, "run_times": ["melt and quench of 2 cells with the learned potential PET-MAD, 64 runs (163 atoms): 2,956 to 6,486 s each on 4 vCPUs (AMD EPYC).", "r²SCAN relaxation, 128 runs (163 atoms): 114 to 1,093 s each on 16 vCPUs (AMD EPYC, Intel Xeon).", "HSE06 single point, 4 runs (163 atoms): 380 to 1,127 s each on 16 vCPUs (AMD EPYC, Intel Xeon)."]}